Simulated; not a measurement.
{"formula": "CaSc2TiO6", "space_group": "R3", "property": "point defect", "of": {"defect": "Sc vacancy", "site": ["Sc", "3a", 0, 0, 0.7236]}, "method": {"name": "r²SCAN supercell at one k-point, searched from several starting structures in PBEsol, corrected for its size, and set against HSE06's band edges", "program": "VASP 6.6.1, with our DFT code for the band edges and the permittivity, and pydefect 0.10.1 for the correction"}, "notes": ["The remaining notes are on the crystal's structure and ground state.", "In a wide-gap oxide of Ti, V, Nb, Ta, Mo or W, the gap in r²SCAN is typically 0 to 15% below the measured edge of absorption, by our tests."], "caution": "Some of these results are doubtful; see the notes after them.", "structure": {"cell": {"a": 5.356, "c": 14.302}, "sites": [["Ca", "3a", 0, 0, 0], ["Sc", "3a", 0, 0, 0.2195], ["Sc", "3a", 0, 0, 0.7236], ["Ti", "3a", 0, 0, 0.5177], ["O", "9b", 0.0182, 0.3345, 0.1246], ["O", "9b", 0.0786, 0.7088, 0.2828]], "relaxed_in": "r²SCAN", "starting_structure": "a calculated one from the Alexandria database"}, "values": {"host_band_gap_eV": 5.21, "stable_charges": [3, 2, 1, 0, -3], "further_charges_may_be_stable": true, "transition_levels": [{"charges": "+3/+2", "above_valence_band_eV": 0.46, "below_conduction_band_eV": 4.75}, {"charges": "+2/+1", "above_valence_band_eV": 0.95, "below_conduction_band_eV": 4.26}, {"charges": "+1/0", "above_valence_band_eV": 1.14, "below_conduction_band_eV": 4.06}, {"charges": "0/-3", "above_valence_band_eV": 1.57, "below_conduction_band_eV": 3.63}], "formation_energy_with_fermi_level_at_valence_band_top_eV": {"+3": 1.81, "+2": 2.27, "+1": 3.22, "0": 4.36, "-1": 5.96, "-3": 9.08}, "formation_energy_with_fermi_level_in_mid_gap_eV": 1.27, "growth_for_these_energies": {"favours_the_defect": "most", "chemical_potentials_from_elements_at_0_K_eV": {"Sc": -7.99}, "in_equilibrium_with": ["the phases into which the crystal would decompose, in its place", "O₂ gas at 1000 K and 1 bar", "solid Sc₂O₃ from the Materials Project"]}, "opposite_growth": {"chemical_potentials_from_elements_at_0_K_eV": {"Sc": -2.04}, "in_equilibrium_with": ["the phases into which the crystal would decompose, in its place", "solid Sc₂O₃ from the Materials Project", "solid CaTiO₃ from the Materials Project", "solid TiO from the Materials Project", "solid CaSc₂O₄ from the Materials Project"], "adds_to_formation_energy_eV": 5.96}, "unpaired_electrons": {"+3": 0, "+2": 1, "+1": 2, "0": 1, "-3": 0}, "capture_of_a_carrier": {"charge_before": 0, "captures": "electron", "zero_phonon_line_eV": 3.6, "relaxation_energy_eV": 1.32, "mean_phonon_energy_meV": 89, "huang_rhys_factor": 14.8, "classical_barrier_to_nonradiative_capture_eV": 0.99, "emission_peak_if_radiative_eV": 2.29, "emission_width_at_300_K_eV": 0.83}}, "ground_state": {"method": "r²SCAN", "program": "our DFT code", "energy_above_hull_meV_per_atom": 74, "magnetic_order": "none"}, "notes_on_the_results": {"notes": ["Charges from +3 to −3 were calculated, in a supercell of 60 atoms whose images lie 9.5 Å apart. There, at one mean-value k-point, away from Γ, VASP relaxed 54 defect structures with PBEsol, and then, with r²SCAN, the best at each charge that the defect held. A relaxation stops, often at its first step in the second functional, once it is predicted to gain under 4 meV more in the first or 8 meV in the second, and that gain is counted. One that runs out of steps may have up to 50 meV left. The size correction (after Kumagai and Oba) uses a static permittivity of 21 to 22 by axis. Of two sites it is on the one that is lowest at a charge of −3, by 0.85 eV in PBEsol. Its other charges were started only there, and on another site its levels may differ.", "Aligned by the mean electrostatic potential, HSE06's valence-band top lies 0.70 eV below r²SCAN's, and its conduction-band bottom 0.61 eV above r²SCAN's, whose gap is 3.90 eV with the supercell's settings. Unless it is said below, a deep level stays put while those edges move, so its depth changes by that edge's shift.", "The level (0/−3) takes more than one electron at once (negative U), and there the charge −1 lies 0.03 eV higher and −2 lies 0.10 eV higher with its hole self-trapped (and its self-interaction taken out).", "At a charge of −3, its 6 nearest O (at first 2.11 to 2.14 Å away) move about 0.15 Å outwards. At a charge of 0, with one unpaired electron and 86% of the atoms' spin on two O, one O atom nearby moves 1.2 Å, and then has 1 O at 1.34 Å. At a charge of +1, with two unpaired electrons and 86% of the atoms' spin on four O, one O atom nearby moves 1.2 Å, and then has 1 O at 1.34 Å, while one other O atom moves 0.8 Å. At a charge of +2, with one unpaired electron and 89% of the atoms' spin on two O, one O atom nearby moves 1.2 Å, and then has 1 O at 1.34 Å, while one other O atom moves 0.9 Å, and 4 atoms have between them formed 2 O–O bonds of 1.34 to 1.48 Å. At a charge of +3, one O atom nearby moves 1.7 Å, and then has 2 O at 1.42 to 1.54 Å, while one other O atom moves 0.9 Å, and 5 atoms have between them formed 3 O–O bonds of 1.42 to 1.54 Å.", "These energies put the crystal 74 meV per atom above its competing phases of other formulas, so it is taken as level with them, which narrows the chemical potentials' range or fixes them.", "At a charge of 0 the defect can capture an electron from the conduction-band bottom, which frees 3.60 eV. The atoms then move, by 2.2 amu^½ Å in mass-weighted distance, and give 1.32 eV to phonons, so the emission peaks at 2.29 eV. Of that relaxation, 0.35 eV is the correction for the cell's size, mostly for the ions' polarisation beyond it. The motion and its forces are only those within the cell. By the forces that set off that motion, the phonons' mean energy is 89 meV, and so the Huang–Rhys factor is 15. That makes the band 0.81 eV wide at half its height in the cold, and 0.83 eV at 300 K. The two states' parabolas cross 0.99 eV up, which is the classical barrier to capture without light. Any error in HSE06's gap passes into these energies. This capture is at the level (0/−1), 1.60 eV above the valence-band top and 3.60 eV below the conduction-band bottom. That isn't among the levels above, since the state at a charge of −1 misses being stable by 0.03 eV where it comes nearest. In that state, one O atom nearby moves 1.1 Å, and then has 1 O at 1.47 Å, while one other O atom moves 0.6 Å. Stiff modes rule the phonons' mean energy, so the Huang–Rhys factor is a lower bound. The electron is taken from its band's edge, though by this method it first traps itself in this crystal, by 0.83 eV, which would lower the zero-phonon line by as much. In our tests in GaN, this method's emission peaks were 0.15 to 0.9 eV too low.", "At a charge of +3 at least one starting structure didn't settle, or rearranged the whole cell, and is left out. At a charge of −1 or above, the vacancy's holes can bond the anions around it in many ways. So further starting structures brought those anions together, or moved one towards the empty site. The most promising new structures, if any, were also relaxed in r²SCAN, and count where it finds them clearly lower. A still lower one isn't ruled out.", "With the Fermi level at the valence-band top, Ti on Sc's site and a distant vacancy of Ti together cost 0.9 eV less, so there this vacancy may turn into such a pair.", "With the Fermi level at the valence-band top, the formation energy is 7.61 eV at a charge of −2. By these runs that charge is never stable.", "O₂ is taken as no richer than at 1000 K and 1 bar, and all else is at 0 K. With the Fermi level less than 2.18 eV below the conduction-band bottom its energy is below zero, so it would form until it had pushed the Fermi level back. No growth is in equilibrium with so unstable a crystal. Its own atoms' chemical potentials are on average 0.07 eV higher than those that are used, and one element's may be many times that, which would shift the formation energies, but not the levels.", "The size correction reaches 1.5 eV, so the energy at a charge of −3 is less sure. The level (+3/+2) lies inside r²SCAN's own valence band, and would leave the gap if it moved with that edge to HSE06's. By this method, the last hole at a charge of +3 is bound hardly more deeply, if at all, than one that traps itself in the perfect crystal, which gains 0.67 eV with its self-interaction avoided. So it may belong or pass to the host, and that charge may not be stable. The charge +1 is stable by only 0.10 eV, which is within this method's error, so it may not be stable at all. Each charge's spin was chosen at a k-point that splits degenerate levels, and in PBEsol unless another came close there, so a higher one may be the true one. Only the nearest neighbours are listed, so longer bonds may be left out. In such a compound of Ti, HSE06's gap may be too wide as well as too narrow, and the levels' depths err with it. The edges' error also passes into the formation energies of charged states, and of those with a shallow or localised carrier."], "on_the_method": {"known_error": "This sort of defect wasn't checked systematically, but donors' levels deeper than 0.1 eV were 0.4 eV from measured ones on average, and anion vacancies' 0.6 eV; formation energies were 0.5 eV off for Schottky and Frenkel pairs, nearly all in halides, and a like calculation of neutral oxygen vacancies was 0.8 eV off."}}, "run_times": {"this_property": ["Our DFT code, r²SCAN single point (10 atoms, 98 k-points): 8 s on 4 vCPUs (Intel Xeon).", "Our DFT code, HSE06 single point with band energies (10 atoms, 50 k-points, bands at 3 k-points): 33 s on 16 vCPUs (AMD EPYC).", "Our DFT code, r²SCAN single point with band energies (10 atoms, 196 k-points, bands at 4 k-points): 16 s on 4 vCPUs (AMD EPYC).", "Our DFT code, r²SCAN DFPT Γ-point phonons, permittivity and Born charges with their ground state (10 atoms, 98 k-points, further k-points of its own for the field's response): 20 s on 16 vCPUs (AMD EPYC).", "pydefect, finite-size charge corrections, 68 runs: 2 to 4 s each on 4 vCPUs, summing to 2.6 min.", "Its runs, timed or not, include those on the perfect crystal, and any on an element, but not those behind its hull of competing phases."]}}